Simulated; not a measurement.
{"formula": "TaNbW2", "space_group": "F-43m", "property": "orbital make-up of the electronic states", "method": {"name": "r²SCAN, with Löwdin's projections of the states", "program": "our DFT code", "known_error": "In our tests on 61 crystals, our DFT code and VASP agreed within 0.05 eV on a centre and 1 point on a share nine times in ten, but another choice of orbitals often changes a share by 10 to 60% of itself, and typically moves a centre by 0.1 eV, or by 0.3 for an early metal's d and 0.7 for a metal's p."}, "notes": ["Our DFT code projects the states on free atoms' orbitals, made orthogonal by Löwdin's method, and our own script averages over energy, so counts and shares are approximate.", "A shell's centre is the mean energy of the middle 80% of its filled states, over all its element's atoms, and its marks are the means around their 10% and 90% points. Its count includes its share of the bonds, so a formally empty shell has one too.", "Energies are from the Fermi level, and states are counted down to −17 eV. A shell may have gaps between its marks, so its centre is a mean and needn't be a level. Weight in a distant band can pull a mark far out, and the centre too.", "Densities of states are of both spins, and are converged to about 5%, except beside narrow peaks and in dips. Those at the Fermi level are averaged over about 0.1 eV, so beside a steep edge they take in its tail.", "The rest of the states lies in shells that aren't named, such as most elements' outer s, or in no orbital, as between the atoms. Most metals' empty p shells aren't projected on, so their neighbours' counts and shares take in part of that weight.", "These states are calculated without spin–orbit coupling, which would split Ta 5d and W 5d."], "structure": {"cell": {"a": 6.447}, "sites": [["Ta", "4a", 0, 0, 0], ["Nb", "4c", 0.25, 0.25, 0.25], ["W", "4b", 0.5, 0.5, 0.5], ["W", "4d", 0.75, 0.75, 0.75]], "relaxed_in": "r²SCAN", "starting_structure": "a calculated one from the Open Quantum Materials Database"}, "values": {"filled_shells": {"Ta 5d": {"electrons_per_atom": 4.0, "centre_eV": -2.02, "lower_mark_eV": -4.3, "upper_mark_eV": -0.4}, "Nb 4d": {"electrons_per_atom": 4.3, "centre_eV": -2.07, "lower_mark_eV": -4.4, "upper_mark_eV": -0.4}, "W 5d": {"electrons_per_atom": 4.9, "centre_eV": -2.23, "lower_mark_eV": -4.1, "upper_mark_eV": -0.6}}, "states_at_the_fermi_level_per_eV_per_atom": 0.73, "mean_states_per_eV_per_atom_in_ranges_from_the_fermi_level": {"−1.5 to 0 eV": 1.24, "−0.3 to 0 eV": 0.86, "0 to 0.3 eV": 0.55, "0 to 1.5 eV": 0.41}, "shares_at_the_fermi_level_percent": {"W 5d": 32, "Nb 4d": 27, "Ta 5d": 26, "the rest": 15}, "states_at_the_fermi_level_per_eV_per_atom_of_its_element": {"Ta 5d": 0.75, "Nb 4d": 0.79, "W 5d": 0.47}}, "ground_state": {"method": "r²SCAN", "program": "our DFT code", "energy_above_hull_meV_per_atom": 27, "magnetic_order": "none"}, "notes_on_the_results": {"notes": ["Within 1.5 eV of the Fermi level the density of states, per eV and atom and averaged over about 0.1 eV, is highest (1.49) at −0.80 eV. It stays above half of that from −2.48 to −0.03 eV, which reaches beyond those 1.5 eV. Within 1.5 eV of the Fermi level it is lowest (0.29) at +0.80 eV."]}, "run_times": {"this_property": ["Our DFT code, r²SCAN single point with density of states (4 atoms, 10×10×10 k-mesh, 18×18×18 k-mesh for the density of states): 20 s on 4 vCPUs (AMD EPYC)."]}}